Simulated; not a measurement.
{"material": "amorphous Si₀.₉La₀.₁O₁.₁₉N₀.₅₁ on GaN", "family": "amorphous insulators on GaN and silicon carbide", "design": {"channel": "GaN", "host": "Si", "guest": "La", "share": 0.1, "nitrogen": 0.3}, "what": "band alignment of amorphous Si₀.₉La₀.₁O₁.₁₉N₀.₅₁ on GaN(0001)", "method": "The line-up is the mean of 10 stacks in r²SCAN, and the insulator's edges are the median of 6 vibrating cells in dielectric-dependent PBE0. All were quenched with the learned potential PET-MAD. The channel's edges are HSE06's, with spin–orbit coupling. The code is our DFT code, but for the channel's lattice and spin–orbit shift and the permittivity, which are VASP's. The interfaces are abrupt, with no interlayer. A stack has a gap if r²SCAN gives it over 0.3 eV at its one k-point. The others are averaged in, and the barriers are unsound if they are the majority. The optical permittivity is from r²SCAN in VASP.", "check_against_measurements": {"summary": "Barriers for holes were compared with 18 photoemission values from three groups, mostly of simple oxides on GaN. A change of insulator within one group's values was 0.63 eV off, against 1.03 eV for predicting no change, but among the metal oxides alone it was hardly better than predicting no change. Barriers for electrons failed the same check (1.6 eV off, no better than no change), and oxynitrides, the interface's own dipole and the other properties are unchecked.", "properties": {"barrier for holes": {"bar": "missed, with an error in a change of 0.63 eV, where 0.5 was allowed and predicting no change gives 1.03", "least_change_taken_as_resolved": "0.65 eV"}}, "failed": {"barrier for electrons": "an error in a change of 1.63 eV, against a bar of 0.50 and 1.60 for predicting no change"}}, "known_limit": "Against 12 measured cases on GaN and SiC, ten of this method's conduction edges were within about 0.8 eV, as often high as low. MgO's was about 3 eV too low, and that of an oxide of Al and Ti 1.5 eV too high. So a change in the barrier for electrons between insulators was no better than predicting none.", "caveats": ["By our own rule, a cell is partly crystallised if its cations' strongest Bragg peak is over half a perfect crystal's. Glassy ones have 0.15 to 0.4 of it, and some lie between.", "The hybrid's gaps of these glasses can miss those of real films by about 2 eV either way. Silica's is 9.9 eV against a measured 8.9 (Afanas'ev and Stesmans, 2000), and MgO's barriers on GaN are 2.3 eV for holes and 0.1 for electrons, against a measured 1.2 and 2.8 (Supardan and colleagues, 2019)."], "against_photoemission": "This very pair wasn't compared. In the check's SiO₂ on GaN, the barrier for holes is within 0.1 eV of the median of 2 series of measurements (whose values span 1.2 eV). Nitrogen moves the valence edge, and this design may miss by another amount.", "percent_of_stacks_with_a_gap": 60.0, "channel_gap_ev": 3.154, "values": {"electron_barrier_ev": 3.348, "hole_barrier_ev": 0.035, "insulator_gap_ev": 6.538, "density_g_cm3": 2.87, "optical_permittivity": 2.821}, "standard_errors_of_sampling": {"electron_barrier_ev": 0.207, "hole_barrier_ev": 0.193, "insulator_gap_ev": 0.142, "density_g_cm3": 0.039, "optical_permittivity": 0.034}, "partly_crystallised_but_counted_with_the_rest": {"stacks": "0 of 10", "cells_of_the_glass": "0 of 6"}, "definitions": "The barrier for holes is the channel's valence edge less the insulator's, and that for electrons is the insulator's conduction edge less the channel's. By our own rule, the glass's valence edge passes over one filled level for every 20 anions, which in oxides usually puts it 0.2 to 0.7 eV under the highest, and with nitrogen can put it further. Its conduction edge passes over up to as many empty levels that are spread over fewer than ten atoms.", "run_times": ["r²SCAN and HSE06 on the channel's crystal in our DFT code (4 atoms): 11 s on 16 vCPUs (Intel Xeon).", "melt, quench and vibrations of the glass with PET-MAD, 6 runs (116 atoms): 2,713 to 3,152 s each on 4 vCPUs (AMD EPYC).", "r²SCAN relaxation of the glass in our DFT code, 6 runs (116 atoms): 167 to 418 s each on 16 vCPUs (AMD EPYC, Intel Xeon).", "levels of the glass in our DFT code, once with HSE06 and twice with dielectric-dependent PBE0, 6 runs (116 atoms): 195 to 285 s each on 16 vCPUs (AMD EPYC).", "melt and quench of the insulator on the channel with PET-MAD, 10 runs (305 atoms): 1,014 to 4,996 s each on 16 vCPUs (AMD EPYC, Intel Xeon).", "r²SCAN relaxation of the stack in our DFT code, 10 runs (395 atoms): 495 to 1,679 s each on 16 vCPUs (AMD EPYC, Intel Xeon)."]}